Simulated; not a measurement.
{"formula": "TlHg5Br11", "space_group": "C2/m", "property": "relaxed structure and formation energy", "method": {"name": "r²SCAN+rVV10", "program": "our DFT code", "known_error": "On crystals of molecules or chains in our tests, it missed measured formation enthalpies by 0.07 eV per atom and volumes by 3% on average. Its competing phases and elements may have used any of our builds. Put on one zero, their energies agreed within 0.13 meV per atom in nine of ten, but about one magnetic run in fifty ended in another state."}, "notes": ["A learned potential took the relaxation's first steps, and DFT finished it. No distortion of lower symmetry was looked for, except any that an order of spins or orbitals brings, so the crystal may be unstable against one.", "The values with spin–orbit coupling rest on a further run, with no atom moved. All the others leave it out. In our tests on six compounds, our DFT code and VASP differed by 0.01 eV per atom on average in the coupling's effect on the formation energy.", "The hull is built from a list of measured and predicted phases of these elements, in the same method. Most of those were relaxed by a learned potential and then loosely by DFT, which in a few left the potential's cell as it was.", "Without spin–orbit coupling, which lowers free atoms of Tl, Pb, Bi and Po, the cohesive energy is too high.", "A label such as Hg1 counts that element's sites, in the structure's order.", "The formation energy is relative to hcp Tl, solid Hg and solid Br₂.", "Our list of phases has no other structure of this formula, so none was compared.", "The relaxed crystal is itself among the listed phases, one from the Materials Project.", "Without spin–orbit coupling, the gap in r²SCAN+rVV10 of a halide of Tl or Pb is typically about 10% too narrow.", "With spin–orbit coupling a gap in r²SCAN+rVV10 is usually too narrow, so it needn't be nearer the real one than the gap without."], "structure": {"cell": {"a": 12.01, "b": 14.783, "c": 6.727, "beta": 117.83}, "sites": [["Tl", "2a", 0, 0, 0], ["Hg", "2b", 0, 0.5, 0], ["Hg", "8j", 0.1856, 0.1674, 0.6851], ["Br", "2c", 0, 0, 0.5], ["Br", "4i", 0.3514, 0, 0.5957], ["Br", "8j", 0.0754, 0.221, 0.2912], ["Br", "8j", 0.205, 0.3774, 0.9163]], "relaxed_in": "r²SCAN+rVV10", "before_relaxation": {"source": "a calculated one from the Materials Project", "space_group": "C2/m", "cell": {"a": 12.934, "b": 15.749, "c": 6.96, "beta": 118.6}, "sites": [["Tl", "2a", 0, 0, 0], ["Hg", "2b", 0, 0.5, 0], ["Hg", "8j", 0.1822, 0.1667, 0.6848], ["Br", "2c", 0, 0, 0.5], ["Br", "4i", 0.3516, 0, 0.609], ["Br", "8j", 0.0781, 0.218, 0.3016], ["Br", "8j", 0.2065, 0.3755, 0.9268]]}}, "values": {"formation_energy_eV_per_atom": -0.589, "energy_above_hull_meV_per_atom": 7, "cohesive_energy_eV_per_atom": 1.9, "band_gap_eV": 2.54, "gap_is_direct": false, "least_direct_gap_eV": 2.67, "density_g_per_cm3": 6.56, "volume_Å3_per_atom": 31.06, "magnetic_order": "none", "formation_energy_with_spin_orbit_eV_per_atom": -0.573, "band_gap_with_spin_orbit_eV": 2.44, "least_direct_gap_with_spin_orbit_eV": 2.63, "dimensions_of_bonding": 1, "is_polar": false, "nearest_neighbours_Å": {"Hg–Br": 2.46, "Tl–Br": 3.36}, "neighbours": {"Tl": "10 Br (2 at 3.36, 4 at 3.70 and 4 at 3.78 Å) [2 more Br at 4.25 Å]", "Hg1": "6 Br (2 at 2.46 and 4 at 3.31 Å, the nearest two 180° apart)", "Hg2": "7 Br (2 at 2.46 to 2.48 and 5 at 3.17 to 3.43 Å, the nearest two 177° apart)", "Br1": "4 Hg at 3.17 Å and 2 Tl at 3.36 Å", "Br2": "3 Hg (1 at 2.46 and 2 at 3.40 Å)", "Br3": "3 Hg (1 at 2.48, 1 at 3.25 and 1 at 3.31 Å) and 1 Tl at 3.70 Å", "Br4": "3 Hg (1 at 2.46, 1 at 3.31 and 1 at 3.43 Å) and 1 Tl at 3.78 Å"}, "shortest_distances_of_other_pairs_Å": {"Hg–Hg": 3.96}, "lowest_mixture_of_other_formulas": [{"formula": "HgBr2", "space_group": "Cmc2_1", "share_of_atoms": 0.706, "formation_energy_eV_per_atom": -0.542, "structure_is_from": "the Materials Project"}, {"formula": "TlHgBr3", "space_group": "Pnma", "share_of_atoms": 0.294, "formation_energy_eV_per_atom": -0.725, "structure_is_by_analogy": true}], "energy_above_that_mixture_meV_per_atom": 7}, "notes_on_the_results": {"notes": ["Through its 10 Br, Tl shares faces with 4 Hg, edges with 10 Hg, and corners with 2 Tl. Through its 6 Br, Hg1 shares edges with 2 Tl and 4 Hg, and corners with 4 Hg (Hg–Br–Hg 132°). Through its 7 Br, Hg2 shares faces with 1 Tl and 1 Hg, edges with 2 Tl and 4 Hg, and corners with 4 Hg.", "The strongest bonds, judged by their lengths, form chains and separate HgBr₂ groups, and the shortest contact between those is Hg–Br at 3.25 Å. That joins two of one kind of part, and not parts of different kinds.", "No moments survive from a start with parallel spins.", "The band gap is indirect, from the zone-boundary point k = (0.5, 0.5, −0.5) to Γ. The least direct gap lies at Γ. Here k is in the reciprocal axes of the conventional cell."]}, "run_times": {"relaxation_and_ground_state": ["Our DFT code, r²SCAN+rVV10 single point (17 atoms, 24 k-points, spin-polarised): 8 s on 16 vCPUs (Intel Xeon).", "Our DFT code, r²SCAN+rVV10 single point (17 atoms, 12 k-points): 21 s on 4 vCPUs (Intel Xeon).", "Our DFT code, r²SCAN+rVV10 relaxation, 2 runs (17 atoms): 11 s (72 k-points, 2 steps) and 15 s (24 k-points, 7 steps) on 16 vCPUs (Intel Xeon).", "Our DFT code, r²SCAN+rVV10 single point with band energies, 2 runs (17 atoms, 24 k-points): 15 s (bands at 51 k-points) and 15 s (bands at 34 k-points) on 16 vCPUs (Intel Xeon).", "Our DFT code, r²SCAN+rVV10+SOC single point with band energies, 2 runs (17 atoms, 12 k-points): 24 s (bands at 10 k-points) and 24 s (with a search for the band edges over many further k-points) on 16 vCPUs (Intel Xeon).", "Together these used 31 vCPU-minutes."]}}